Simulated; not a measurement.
{"formula": "SrTiO3", "space_group": "Pm-3m", "property": "a dopant's or impurity's charge states, levels and formation energy", "of": {"defect": "interstitial K"}, "series": ["Guests between the atoms in SrTiO3 (Pm-3m)", "K between the atoms in different crystals"], "results": {"r²SCAN": {"method": {"name": "r²SCAN supercell at one k-point, searched from several starting structures in PBEsol, corrected for its size, and set against HSE06's band edges, with the energies of the states that are stable or nearly so from a larger supercell of 130 atoms", "program": "VASP 6.6.1 for the supercells and the alignment of the band edges, and our DFT code for the host's permittivities, gap in HSE06 and competing phases, with our own scripts for the search, the relaxations and the size correction", "known_error": "As it's run here, against 10 measured levels of interstitials (all in Si or Ge), this method was 0.08 eV off on average, or 7% of the gap (18% at worst), where guessing mid-gap is 27% off. Any that it didn't find in the gap (2) count as at its edge. That passed our mark. The tests of the method as it's run here weren't blind: the calculation, and our rules for which values count, were refined after results on those cases had been seen, though nothing was fitted to them. Formation energies were checked only for 8 interstitial 3d metals in Si, and were 0.43 eV (16%) from measured ones on average, and mostly too low.", "formation_energies": "They are VASP's, all lowered by 0.08 eV, which is our DFT code's difference from it on single points at a charge of +1, each with its own elements. That is because VASP's PAW files here are lighter."}, "values": {"host_band_gap_in_HSE06_eV": 3.33, "stable_charges": [1, 0], "transition_levels": [{"charges": "+1/0", "rests_on": "a hydrogen-like model with r²SCAN's band mass", "above_valence_band_eV": 3.33, "below_conduction_band_eV": 0.0, "kind": "shallow donor"}], "formation_energy_with_fermi_level_at_valence_band_top_eV": {"+1": 2.67, "0": 6.0}, "formation_energy_with_fermi_level_in_mid_gap_eV": 4.33, "growth_for_these_energies": {"favours_the_defect": "most", "chemical_potentials_from_elements_at_0_K_eV": {"K": 0.0}, "in_equilibrium_with": ["elemental K"]}}, "bader_charges": {"method": "Bader's partition of r²SCAN's density in our DFT code, on VASP's structures and spins, in units of e. They are usually much smaller than formal charges.", "by_the_cell's_charge": {"+1": {"guest": 0.71, "nearest_neighbours": [{"element": "Sr", "count": 1, "mean_charge": 1.51, "in_the_perfect_crystal": 1.63}, {"element": "O", "count": 4, "mean_charge": -1.31, "in_the_perfect_crystal": -1.32}]}}}, "second_code": {"method": "Our DFT code repeated the stable states in r²SCAN as single points on VASP's structures and spins, with its own PAW files and its own energies of the elements. It then searched each for a lower electronic state, with the spin free and the atoms held. The structures, the band edges, any change in a larger supercell and any hydrogen-like estimate are taken from the first calculation, so those aren't checked.", "formation_energy_from_the_elements_in_mid_gap": {"VASP_eV": 4.41, "dft_eV": 4.33, "difference_as_percent": -1.8}, "search_by_charge": {"+1": "It found no state more than 0.05 eV lower."}}}, "HSE06": {"method": {"name": "HSE06 supercell at one k-point, with the atoms relaxed from where r²SCAN left them after a search in PBEsol, and corrected for its size, with r²SCAN's changes of energy in a larger supercell of 130 atoms", "program": "Our DFT code, after the semilocal runs in VASP 6.6.1, with our own scripts for the search, the relaxations and the size correction", "known_error": "As it's run here, against 9 measured levels of interstitials (all in Si or Ge), this method was 0.13 eV off on average, or 12% of the gap (28% at worst), where guessing mid-gap is 26% off. Any that it didn't find in the gap (2) count as at its edge. That missed our pass mark, since it lacked over a fifth of the levels. It gave no value for 1 more. The tests of the method as it's run here weren't blind: the calculation, and our rules for which values count, were refined after results on those cases had been seen, though nothing was fitted to them."}, "values": {"host_band_gap_eV": 3.33, "stable_charges": [1, 0], "transition_levels": [{"charges": "+1/0", "rests_on": "a hydrogen-like model with r²SCAN's band mass", "above_valence_band_eV": 3.33, "below_conduction_band_eV": 0.0, "kind": "shallow donor"}]}}, "DD-RSH-CAM": {"method": {"name": "DD-RSH-CAM supercell at one k-point, with the atoms relaxed from where r²SCAN left them after a search in PBEsol, and corrected for its size, with r²SCAN's changes of energy in a larger supercell of 130 atoms", "program": "Our DFT code, after the semilocal runs in VASP 6.6.1, with our own scripts for the search, the relaxations and the size correction", "known_error": "As it's run here, against 9 measured levels of interstitials (all in Si or Ge), this method was 0.23 eV off on average, or 20% of the gap (54% at worst), and mostly too high, where guessing mid-gap is 26% off. Any that it didn't find in the gap (2) count as at its edge. That missed our pass mark, since it lacked over a fifth of the levels. It gave no value for 1 more. The tests of the method as it's run here weren't blind: the calculation, and our rules for which values count, were refined after results on those cases had been seen, though nothing was fitted to them."}, "values": {"host_band_gap_eV": 4.27, "stable_charges": [1, 0], "transition_levels": [{"charges": "+1/0", "above_valence_band_eV": 3.78, "below_conduction_band_eV": 0.49}], "capture_of_a_carrier": {"charge_before": 0, "captures": "hole", "zero_phonon_line_eV": 3.78, "relaxation_energy_eV": 1.04, "mean_phonon_energy_meV": 92, "huang_rhys_factor": 11.3, "classical_barrier_to_nonradiative_capture_eV": 1.81, "emission_peak_if_radiative_eV": 2.74, "emission_width_at_300_K_eV": 0.75}}}}, "agreement": "The functionals r²SCAN, HSE06 and DD-RSH-CAM agree that this defect can turn positive (a donor level), and that it is stable at a charge of +1 and 0. A level counts here however deep it is, and needn't dope the crystal. The one level that can be compared is (+1/0): r²SCAN, HSE06 and DD-RSH-CAM put it 100%, 100% and 89% of the way up their gaps, and differ by 11% of the gap. In r²SCAN and HSE06 it is taken as shallow, with a hydrogen-like model's depth. These results aren't independent: the hybrids start from r²SCAN's structures and spins, or from each other's, and try no other charge, and r²SCAN takes HSE06's band edges.", "formation_energy_from_the_elements_in_mid_gap": {"about": "The guest comes from its element at 0 K, and any atom that it replaces returns to its own, so no compound limits their chemical potentials. The Fermi level is in the middle of HSE06's gap, and each method has its own lowest charge there. The elements have r²SCAN's structures and magnetic orders in each method, but for weak moments and moves worth under 0.05 eV, and any change that r²SCAN found in a larger supercell is added in each. Unless it's noted otherwise, the r²SCAN and rev-vdW-DF2 values are VASP's, shifted by our DFT code's difference from it on single points in r²SCAN. The HSE06 value comes from the same code and supercells as its levels, with no dispersion forces. The rev-vdW-DF2 value comes from single points in VASP on r²SCAN's structures and spins, at each charge within 0.5 eV of the lowest in r²SCAN. HSE06's and rev-vdW-DF2's formation energies haven't been checked against measurements.", "r²SCAN": {"program": "VASP, shifted towards our DFT code", "charge": 1, "energy_eV": 4.33}, "HSE06": {"program": "our DFT code", "charge": 1, "energy_eV": 4.48, "by_charge_with_fermi_level_at_valence_band_top_eV": {"+1": 2.81}}, "rev-vdW-DF2": {"program": "VASP, shifted towards our DFT code", "charge": 1, "energy_eV": 4.14}, "agreement": {"on_the_sign": "they agree", "spread_eV": 0.34, "spread_as_percent_of_the_mean_size": 8}}, "explaining_quantities": {"about": "These are for the first supercell, and the charges that came out stable, except those whose energy is only an estimate. Each functional relaxes from the last one's structure, and stops once it's predicted to gain under 8 meV more (16 in r²SCAN, after its first step), so distances may be a few hundredths of an Å off its own minimum, or still the last one's. One k-point can split bonds that should be equal, by as much as 6% for a soft centre in a narrow gap, and so a splitting of that size doesn't show a real distortion. A guest's move off its site may be false too. Orbitals are Kohn–Sham ones at the supercell's one k-point, which misses the band edges, and count from that functional's own valence-band top with no correction for the cell's charge, so they aren't transition levels. The nearest atoms needn't all be bonded.", "host_band_edges_on_r²SCAN's_structure_with_the_mean_potentials_aligned": {"r²SCAN": {"valence_band_top_eV": 0.0, "conduction_band_bottom_eV": 2.24}, "HSE06": {"valence_band_top_eV": -0.7, "conduction_band_bottom_eV": 2.63}}, "r²SCAN": {"moments_and_shares": "within VASP's atomic spheres", "by_charge": {"+1": {"no_atom_moved_in_this_functional": true, "nearest_atoms_Å": {"O": [2.29, 2.29, 2.29, 2.29, 2.83], "Sr": [2.38, 2.82]}, "largest_move_of_a_host_atom_Å": 1.02, "the_cell's_moment_μB": 0, "highest_filled_orbital": {"eV": -0.21, "percent_on_the_guest": 0}, "lowest_empty_orbital": {"eV": 2.58, "percent_on_the_guest": 1}}}}, "HSE06": {"moments_and_shares": "Hirshfeld's and Voronoi's, in our DFT code", "by_charge": {"+1": {"nearest_atoms_Å": {"O": [2.29, 2.29, 2.29, 2.29], "Sr": [2.38, 2.82]}, "largest_move_of_a_host_atom_Å": 1.03, "the_cell's_moment_μB": 0, "highest_filled_orbital": {"eV": -0.22, "percent_on_the_guest": 0}, "lowest_empty_orbital": {"eV": 3.77, "percent_on_the_guest": 1}}}}, "DD-RSH-CAM": {"moments_and_shares": "Hirshfeld's and Voronoi's, in our DFT code", "by_charge": {"+1": {"nearest_atoms_Å": {"O": [2.28, 2.28, 2.29, 2.29], "Sr": [2.37, 2.84]}, "largest_move_of_a_host_atom_Å": 1.03, "the_cell's_moment_μB": 0, "highest_filled_orbital": {"eV": -0.21, "percent_on_the_guest": 0}, "lowest_empty_orbital": {"eV": 4.67, "percent_on_the_guest": 1}}, "0": {"nearest_atoms_Å": {"O": [2.27, 2.27, 2.31, 2.31, 2.83], "Sr": [2.39, 2.83], "Ti": [2.78]}, "largest_move_of_a_host_atom_Å": 1.01, "the_cell's_moment_μB": 1, "moment_on_the_guest_μB": 0.02, "highest_filled_orbital": {"eV": 2.13, "percent_on_the_guest": 2}, "lowest_empty_orbital": {"eV": 4.86, "percent_on_the_guest": 1}}}}}, "structure": {"host": {"relaxed_in": "r²SCAN", "relaxed_by": "our DFT code", "cell": {"a": 3.907}, "sites": [["Sr", "1a", 0, 0, 0], ["Ti", "1b", 0.5, 0.5, 0.5], ["O", "3c", 0, 0.5, 0.5]], "starting_structure": "a measured one from the Crystallography Open Database"}, "defect_in_r²SCAN": {"supercell_vectors_Å": [[3.907, 7.813, 3.907], [3.907, 3.907, -7.813], [-3.907, 7.813, -3.907]], "the_16_nearest_atoms_from_the_guest_by_charge_Å": {"+1": [["O", 0.88, -0.01, 2.11], ["O", 0.8, 2.14, -0.01], ["O", 0.78, -2.16, 0.01], ["O", 0.68, 0.0, -2.19], ["Sr", -2.38, -0.04, -0.01], ["Sr", 2.82, 0.02, 0.0], ["O", -1.34, 1.74, 1.78], ["Ti", 0.63, 1.97, 1.98], ["O", -1.36, -1.78, 1.79], ["Ti", 0.63, -2.0, 1.96], ["Ti", 0.62, 1.98, -2.0], ["Ti", 0.6, -2.0, -2.0], ["O", -1.36, -1.91, -1.82], ["O", -1.34, 1.92, -1.87], ["O", 2.56, -1.84, -1.92], ["O", 2.59, 1.87, -1.97]]}}}, "notes": {"on all the methods": ["The perfect crystal gains by a distortion that a defect or a carrier set off in another calculation, so it is probably unstable at 0 K. These numbers count from the undistorted form, and a state whose cell has taken up that distortion comes out too low.", "Charges from +1 to −1 were calculated, in a supercell of 60 atoms whose images lie 9.6 Å apart. There, at one mean-value k-point, away from Γ, VASP relaxed 31 defect structures with PBEsol, and then, with r²SCAN, the best at each charge that the defect held. A relaxation stops, often at its first step in the second functional, once it is predicted to gain under 4 meV more in the first or 8 meV in the second (16 after its first step), and that gain is counted. One that runs out of steps may have up to 50 meV left. The size correction (after Kumagai and Oba) uses a static permittivity taken as over 200. In our DFT code's perturbation theory with r²SCAN a polar vibration is imaginary, at 91i cm⁻¹, so the crystal has no static permittivity of its own, and that vibration is taken as real and very soft. Of the structures in PBEsol, 24 began from random places, at a charge of +1. An earlier best structure at each such charge was also relaxed further in PBEsol, towards a tolerance of 0.2 meV. Where PBEsol left other forms near the best there, the lowest few were relaxed in r²SCAN too. That stage found no clearly lower state that is counted.", "Only its likeliest places and some random ones were calculated, so a lower one may have been missed.", "A guest that takes a host atom's site, and leaves that atom between the others, can count as this defect too, but the search often misses such forms. The values aren't compared with those of the two as separate defects, which may cost less.", "Only the nearest neighbours are listed, so longer bonds may be left out.", "Every value leaves out spin–orbit coupling, which in r²SCAN narrows the host's gap by 0.02 eV (1%).", "The host was relaxed with its symmetry kept. On a coarser k-mesh that both codes took, VASP's gap with the supercell's PAW files differs from our DFT code's in HSE06 by −0.077 eV (−2.3%), and in DD-RSH-CAM by −0.089 eV (−2.1%). The conduction-band bottom is set by our DFT code's gap, so depths below it from VASP's cells would change by as much against VASP's own.", "DD-RSH-CAM's share of exact exchange comes from the electronic permittivity in r²SCAN, and wasn't made self-consistent. Fitted to the screening in the random-phase approximation on r²SCAN's bands, its inverse range is 1.43 Å⁻¹.", "The search can still miss a lower structure. In 91 settled defects of a random sample, twelve further random starting structures at each charge that they held lowered the least energy at some Fermi level by over 0.1 eV in 11, in r²SCAN's first supercell. The median of those falls was 0.4 eV (17% of the gap), and the largest 1.9 eV. Counting unstable charges too, 27 of 424 states fell by over 0.1 eV. This record's search had one more round than was tested there, and how often that still misses a structure wasn't measured.", "To scale any error here, 0.1 eV is 3% of this crystal's gap in HSE06. The tests and other runs of ours that the methods' notes cite mostly used earlier builds of the programs."], "on r²SCAN": ["Aligned by the mean electrostatic potential, HSE06's valence-band top lies 0.70 eV below r²SCAN's, and its conduction-band bottom 0.39 eV above r²SCAN's, whose gap is 2.24 eV with the supercell's settings. Unless it is said below, a deep level stays put while those edges move, so its depth changes by that edge's shift.", "With r²SCAN, VASP also relaxed the states that are stable or nearly so in a larger supercell, of 130 atoms whose images lie 12.4 Å apart, and corrected them likewise. That changed their energies by −0.27 eV at +1. The results include those changes, while the structures are the first cell's. Any other charge takes the change of the nearest one that was repeated. Counting from the valence-band top, the first cell alone gave (+1/0) shallow, under 0.01 eV from the conduction-band bottom by a hydrogen-like model. A still larger cell might move the formation energy by up to as much again, either way.", "The level (+1/0) is shallow: no deeper state of its electron was found by a search that began in PBEsol, and a hydrogen-like model with a calculated band mass of 0.89 free-electron masses binds it by under 0.01 eV.", "At a charge of +1, it has 4 O at 2.29 Å and 1 Sr at 2.38 Å, and one Sr atom has moved 1.0 Å away from it.", "In such a compound of Ti, HSE06's gap may be too wide as well as too narrow, and the levels' depths err with it. The edges' error also passes into the formation energies of charged states, and of those with a shallow or localised carrier.", "The chemical potentials rest on energies at 0 K in r²SCAN, by our DFT code, of the elements, the host and any competing phases, each relaxed within its symmetry and searched for lower magnetic states in small cells. Those phases were picked from lists of known and predicted crystals by earlier calculations and learned potentials' estimates, so one may have been missed. Unmeasured cells that seem to be only the host with a little of the guest weren't counted."], "on HSE06": ["Our DFT code then relaxed the perfect cell and two of the defect's structures in HSE06, on the same lattice. The perfect cell's atoms hardly moved. The valence-band top is the perfect cell's highest level, moved by HSE06's step from its k-point to the true top, and the gap of 3.3 eV is HSE06's by our DFT code.", "At each structure's end our DFT code searched for a lower electronic state, with the net spin free. The atoms were held in that search, so it can miss a state that is lower only once they have moved. For the states that count it found none more than 0.03 eV lower.", "With r²SCAN, VASP also relaxed the states that are stable or nearly so in a larger supercell, of 130 atoms whose images lie 12.4 Å apart, and corrected them likewise. That changed their energies by −0.27 eV at +1. HSE06 wasn't run in that cell, and its energies at those charges are given the same changes. Any other charge takes the change of the nearest one that was repeated.", "As the Fermi level rises through the gap, the defect's charge goes from +1 to 0. (+1/0) is shallow: no deeper state of its electron was found, and a hydrogen-like model with a calculated band mass of 0.89 free-electron masses binds it by under 0.01 eV. No negative state was found to be stable in the gap.", "Counting from the valence-band top, the study from r²SCAN's energies, in the same gap, has (+1/0) shallow, under 0.01 eV from the conduction-band bottom by a hydrogen-like model.", "At a charge of +1, it has 4 O at 2.29 Å and 1 Sr at 2.38 Å, and one Sr atom has moved 1.0 Å away from it.", "The defect's own relaxation in HSE06 gained 0.08 eV at +1 and 0.13 eV at 0.", "A shallow level's depth isn't the hybrid's own, since the model takes the mass and permittivity that the study in r²SCAN used. In such a compound of Ti, HSE06's gap may be too wide as well as too narrow, and the levels' depths err with it."], "on DD-RSH-CAM": ["Our DFT code then relaxed the perfect cell and two of the defect's structures in DD-RSH-CAM, on the same lattice. The perfect cell's atoms hardly moved. The valence-band top is the perfect cell's highest level, moved by DD-RSH-CAM's step from its k-point to the true top, and the gap of 4.3 eV is DD-RSH-CAM's by our DFT code. DD-RSH-CAM's share of exact exchange falls from 100% at short range to 18% at long range, which is the inverse of the crystal's electronic permittivity, and is half way between at 0.3 Å. Where a band edge is made of d levels whose shell isn't full, DD-RSH-CAM's gap can be far too wide: by 1 to 3 eV in the monoxides from MnO to NiO (Liu et al., 2020, J. Phys.: Condens. Matter 32, 015502). In our tests it is 0.7 eV too wide in TiO₂, whose shell is empty, and in LiCoO₂, whose cobalt has no moment, it is 6.5 eV where HSE06 gives 4.2.", "At each structure's end our DFT code searched for a lower electronic state, with the net spin free. The atoms were held in that search, so it can miss a state that is lower only once they have moved. For the states that count it found none more than 0.03 eV lower.", "With r²SCAN, VASP also relaxed the states that are stable or nearly so in a larger supercell, of 130 atoms whose images lie 12.4 Å apart, and corrected them likewise. That changed their energies by −0.27 eV at +1. DD-RSH-CAM wasn't run in that cell, and its energies at those charges are given the same changes. Any other charge takes the change of the nearest one that was repeated.", "As the Fermi level rises through the gap, the defect's charge goes from +1 to 0. (+1/0) lies 3.78 eV above the valence-band top and 0.49 eV below the conduction-band bottom. No negative state was found to be stable in the gap.", "Counting from the valence-band top, the study from r²SCAN's energies, in HSE06's gap of 3.3 eV, has (+1/0) shallow, under 0.01 eV from the conduction-band bottom by a hydrogen-like model.", "At a charge of +1, it has 4 O at 2.29 Å and 1 Sr at 2.37 Å, and one Sr atom has moved 1.0 Å away from it. At a charge of 0, with one unpaired electron and 80% of the atoms' spin on one Ti, it has 4 O at 2.27 to 2.31 Å and 1 Sr at 2.39 Å, and one Sr atom has moved 1.0 Å away from it.", "The defect's own relaxation in DD-RSH-CAM gained 0.09 eV at +1 and 0.53 eV at 0.", "At a charge of 0 the defect can capture a hole from the valence-band top, which frees 3.78 eV. The atoms then move, by 1.6 amu^½ Å in mass-weighted distance, and give 1.04 eV to phonons, so the emission peaks at 2.74 eV. Of that relaxation, 0.34 eV is the correction for the cell's size, mostly for the ions' polarisation beyond it. The motion and its forces are only those within the cell. By the forces that set off that motion, the phonons' mean energy is 92 meV, and so the Huang–Rhys factor is 11. That makes the band 0.73 eV wide at half its height in the cold, and 0.75 eV at 300 K. The two states' parabolas cross 1.8 eV up, which is the classical barrier to capture without light. Any error in DD-RSH-CAM's gap passes into these energies. Stiff modes rule the phonons' mean energy, so the Huang–Rhys factor is a lower bound. This hybrid's light, as it's calculated here, wasn't checked against measurement."]}, "run_times": ["HSE06 single point, with a search for lower states, in our DFT code (60 atoms): 207 s on 8 vCPUs (AMD EPYC).", "HSE06 relaxation, with a search for lower states, in our DFT code, 3 runs (60 to 61 atoms): 83 to 1,394 s each on 8 vCPUs (AMD EPYC).", "HSE06 band edges of the host in our DFT code (5 atoms): 6 s on 16 vCPUs (AMD EPYC).", "DD-RSH-CAM single point, with a search for lower states, in our DFT code, 2 runs (60 to 61 atoms): 338 to 386 s each on 8 vCPUs (AMD EPYC, Intel Xeon).", "DD-RSH-CAM relaxation, with a search for lower states, in our DFT code, 3 runs (60 to 61 atoms): 120 to 3,417 s each on 8 vCPUs (AMD EPYC, Intel Xeon).", "DD-RSH-CAM band edges of the host in our DFT code (5 atoms): 7 s on 16 vCPUs (AMD EPYC).", "HSE06 single point of a reference in our DFT code (1 atoms): 16 s on 8 vCPUs (AMD EPYC).", "r²SCAN single point, with a search for lower states, in our DFT code, 2 runs (60 to 61 atoms): 41 to 43 s each on 8 vCPUs (AMD EPYC, Intel Xeon).", "r²SCAN single point of a reference in our DFT code (1 atoms): 4 s on 8 vCPUs (AMD EPYC)."]}